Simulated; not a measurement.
{"material": "amorphous SiO₂/largely crystalline HfO₂ with an oxide layer of 75% Ta and 25% Dy", "family": "dipole layers between amorphous silica and largely crystalline hafnia", "design": {"dopant": "Dy", "codopant": "Ta", "share": 75}, "added_cations_1e14_per_cm2": {"Dy": 1.81, "Ta": 5.44}, "method": "Learned potentials made this structure. NEP89 quenched the two films, and PET-MAD relaxed them, and then, with every mass set to 25 u, melted the middle of the stack at 5000 K, held it at 3200 K for 4.5 ps, cooled it to 1400 K in 9 ps and then to 100 K, and relaxed it. r²SCAN in our DFT code at 500 eV (PAW, Γ point, dipole correction) then relaxed it for up to 12 steps, towards 0.12 eV/Å. Atoms tagged 0 stayed where the potentials put them, and those tagged 2 moved as one body. The undoped stacks' and crystalline oxides' values were calculated beforehand in our DFT code, with the same PAW files. A threshold shift is the vacuum step of a blank, which is the same stack with a layer of HfO₂, less this stack's. The learned potential is poor for open 4f shells, so it melted Y in place of Dy, and only the DFT relaxation tells the two apart. There Dy is trivalent, with its 4f electrons held in the core, so their levels are left out of the gap.", "check_against_measurements": "This method missed its check: for six elements, differences between mean shifts were 0.32 V off, where 0.25 was allowed and predicting no change gives 0.44. That supports a large change's direction, and not its size. The other quantities are unchecked. Measured with Dy alone, in other stacks: about −0.25 V from a 1 nm cap, of which an unknown share reached the interface (Van Elshocht et al., Journal of Vacuum Science and Technology B 27, 209, 2009).", "limits": "There is no silicon channel, gate metal or fixed charge, and the layer was put at the interface by hand. The potentials have no explicit long-range electrostatics. PET-MAD's energies favour large dipoles more than r²SCAN's do, so it probably exaggerates differences between layers. The slab's free faces can set its gap. The melt's height is fixed by an assumed volume for each oxide, which the added thickness mostly repeats.", "note": "This is one small glass. Its step scatters from glass to glass by 0.6 to 1.2 V, depending on the layer, so only the mean of many is a prediction. A state's shares are as our DFT code divides it among the atoms, and another division would give other shares.", "caution": "Some of these results are doubtful; see the notes after them.", "zero_of_the_shifts": "The blank only adds HfO₂ to HfO₂, which should shift nothing, yet its vacuum step lies 0.26 ± 0.05 V from that of the stack with no layer, for an unknown cause. So the zero of these shifts is unsure by about that much, and those from the blank were mostly more negative than the measured ones. This layer's mean shift is negative from the blank and positive from the stack with no layer, so the calculation doesn't show which way it moves a threshold.", "threshold_shift_of_all_cells_V": {"mean": -0.129, "standard_error": 0.079, "cells": 127, "mean_from_the_stack_with_no_layer": 0.136}, "r2SCAN": {"vacuum_step_hafnia_less_silica_eV": -0.916, "slab_gap_eV": 3.846, "highest_filled_state_shares": {"O": 0.95, "Si": 0.0, "Hf": 0.05, "Ta": 0.0, "Dy": 0.0}, "lowest_empty_state_shares": {"O": 0.35, "Si": 0.0, "Hf": 0.11, "Ta": 0.54, "Dy": 0.0}, "threshold_shift_V": -0.942, "largest_force_left_eV_per_angstrom": 0.102, "dopants": {"Dy": {"effective_coordination_number": 5.01, "oxygen_bond_angstrom": 2.254, "share_of_its_oxygens_on_Si": 0.18, "share_of_its_oxygens_on_Hf": 0.45}, "Ta": {"effective_coordination_number": 4.86, "oxygen_bond_angstrom": 1.932, "share_of_its_oxygens_on_Si": 0.36, "share_of_its_oxygens_on_Hf": 0.5}}, "Si_O_Si_bridges": 43, "oxygens_on_one_Si": 11, "O_O_bonds": 0}, "structure_from_the_learned_potentials": {"cell_angstrom": [10.5, 10.5, 30.0], "elements": "O O Si O Si O O O O O Si Si O O O O O O O Si O O Si O O O O O Si O O O O Si O Si O Si O O Si O O O Si O O O Si O Si Si Si Si Si O O O O O O O O O Si Si Si Si O Si O Si Hf O O O Hf Hf O O O O O O Hf Hf O O O O O O O O O O O O O O O Hf Hf O O Hf Hf O O Hf Hf O O O Hf O O Hf Hf Hf O Hf O O O O O Hf O O Hf Hf O Hf O O O O Hf Hf O O Hf Hf O O Ta Dy Ta Ta O O O Ta Dy O O O O O O O O O O Ta O O Ta O", "tags": "00010011011110000011101100110101000001010110010010111111110011111000000011221221212122212111122122222211211112222122112211212112221121111212111211111111111111111111111111", "positions_angstrom": [[3.497, 2.172, 6.401], [4.709, 10.22, 8.728], [0.591, 2.062, 8.763], [7.571, 2.614, 9.529], [2.102, 1.363, 6.412], [1.678, 7.81, 5.304], [0.659, 2.11, 10.415], [3.612, 3.388, 12.131], [9.574, 1.588, 8.42], [8.569, 0.287, 10.512], [6.962, 4.059, 9.865], [9.438, 5.228, 11.421], [5.669, 3.885, 10.765], [1.025, 2.388, 5.746], [9.637, 4.157, 6.494], [4.038, 8.484, 5.956], [7.383, 0.137, 8.37], [5.687, 0.768, 6.561], [4.938, 7.687, 10.815], [4.433, 4.598, 11.5], [10.332, 5.929, 10.249], [10.448, 8.305, 9.036], [4.673, 1.032, 9.733], [8.016, 4.887, 10.742], [1.365, 6.654, 7.684], [8.922, 6.267, 8.115], [8.314, 7.655, 10.352], [2.354, 7.784, 9.985], [2.509, 8.99, 6.062], [9.196, 9.065, 12.417], [2.26, 10.498, 5.536], [3.255, 1.088, 10.494], [4.19, 7.248, 8.332], [8.236, 1.189, 9.238], [9.948, 6.637, 5.769], [6.011, 10.142, 7.703], [7.526, 5.428, 6.075], [3.818, 7.016, 9.87], [5.747, 3.474, 6.476], [4.569, 0.952, 13.23], [4.978, 2.168, 7.016], [9.251, 6.444, 12.486], [10.033, 3.888, 12.035], [4.911, 2.234, 8.659], [9.001, 5.64, 6.623], [6.892, 7.65, 12.606], [5.216, 6.1, 6.436], [1.629, 1.094, 7.96], [0.154, 2.409, 11.964], [0.963, 3.523, 8.123], [5.325, 7.3, 12.377], [9.48, 7.046, 9.398], [6.035, 1.209, 12.582], [5.422, 5.227, 16.376], [8.376, 7.715, 11.989], [3.617, 5.482, 10.362], [5.03, 5.697, 12.55], [1.402, 2.409, 12.985], [6.573, 4.87, 8.529], [2.074, 9.091, 7.614], [7.229, 0.138, 12.81], [5.777, 1.127, 10.947], [9.666, 1.257, 12.522], [6.618, 2.51, 13.403], [8.682, 0.07, 12.09], [6.244, 4.941, 6.922], [4.938, 7.596, 6.964], [1.471, 7.997, 8.61], [6.199, 8.6, 7.236], [1.042, 6.544, 6.085], [1.518, 5.007, 5.801], [0.704, 3.779, 6.521], [9.626, 9.377, 20.632], [9.629, 4.775, 16.358], [6.298, 6.506, 22.881], [9.798, 3.983, 22.691], [8.099, 1.042, 18.099], [8.048, 5.39, 23.173], [8.044, 9.27, 24.627], [10.051, 7.828, 19.268], [6.298, 3.981, 22.69], [8.135, 5.147, 20.984], [2.798, 6.505, 22.883], [1.998, 2.172, 17.148], [4.547, 5.391, 23.173], [1.046, 0.143, 23.159], [8.051, 6.831, 24.693], [8.017, 10.491, 21.086], [9.797, 1.262, 22.873], [0.978, 9.833, 17.057], [9.416, 7.506, 15.292], [3.686, 2.77, 19.16], [1.085, 6.927, 17.175], [4.545, 9.271, 24.631], [4.548, 6.83, 24.696], [1.078, 5.13, 20.979], [6.295, 9.234, 22.678], [4.546, 4.017, 24.642], [9.798, 6.508, 22.871], [4.545, 1.575, 24.688], [9.798, 9.237, 22.676], [6.298, 7.98, 24.264], [4.32, 6.558, 19.436], [4.625, 8.051, 20.766], [2.798, 9.231, 22.677], [8.174, 6.549, 19.525], [9.558, 3.702, 20.47], [4.611, 10.498, 21.041], [0.94, 2.584, 20.017], [1.046, 5.391, 23.172], [9.798, 7.978, 24.258], [1.048, 4.017, 24.644], [1.047, 1.574, 24.69], [8.42, 6.975, 17.534], [2.798, 7.98, 24.264], [2.796, 1.258, 22.872], [1.879, 4.466, 16.221], [9.863, 8.49, 17.025], [9.797, 2.724, 24.271], [6.297, 2.724, 24.27], [8.315, 9.698, 16.865], [0.994, 0.998, 18.636], [8.046, 4.017, 24.646], [9.736, 0.012, 18.981], [2.796, 3.981, 22.688], [8.057, 8.024, 20.827], [4.351, 8.152, 13.29], [4.546, 0.142, 23.158], [1.042, 6.83, 24.694], [6.297, 1.258, 22.875], [0.219, 3.166, 16.12], [2.67, 3.832, 20.585], [8.047, 1.575, 24.692], [3.0, 9.343, 20.599], [1.067, 10.205, 20.927], [6.297, 7.364, 19.088], [2.375, 7.508, 19.861], [1.046, 9.27, 24.63], [0.948, 6.285, 19.13], [8.047, 0.144, 23.158], [8.379, 2.471, 19.536], [4.201, 5.181, 20.905], [6.308, 9.246, 20.553], [2.797, 2.724, 24.268], [10.006, 1.934, 17.454], [4.065, 5.926, 15.599], [3.303, 3.576, 17.502], [2.3, 8.351, 13.168], [2.994, 9.315, 17.021], [8.319, 6.009, 15.707], [4.929, 5.237, 17.954], [7.992, 4.878, 14.222], [6.378, 6.667, 15.988], [2.246, 6.319, 15.626], [6.251, 8.688, 17.116], [1.656, 6.312, 13.928], [9.39, 2.617, 14.759], [2.079, 10.393, 12.689], [9.767, 5.121, 19.062], [3.986, 7.921, 17.775], [4.602, 3.598, 16.187], [2.524, 4.992, 18.766], [4.485, 10.107, 16.408], [6.605, 10.206, 18.778], [7.356, 1.845, 16.397], [7.583, 3.064, 14.958], [6.896, 4.4, 16.322], [2.743, 10.309, 18.783], [2.971, 1.482, 12.33], [2.456, 8.335, 15.394]]}, "structure_after_r2SCAN": {"cell_angstrom": [10.5, 10.5, 30.0], "elements": "O O Si O Si O O O O O Si Si O O O O O O O Si O O Si O O O O O Si O O O O Si O Si O Si O O Si O O O Si O O O Si O Si Si Si Si Si O O O O O O O O O Si Si Si Si O Si O Si Hf O O O Hf Hf O O O O O O Hf Hf O O O O O O O O O O O O O O O Hf Hf O O Hf Hf O O Hf Hf O O O Hf O O Hf Hf Hf O Hf O O O O O Hf O O Hf Hf O Hf O O O O Hf Hf O O Hf Hf O O Ta Dy Ta Ta O O O Ta Dy O O O O O O O O O O Ta O O Ta O", "tags": "00010011011110000011101100110101000001010110010010111111110011111000000011221221212122212111122122222211211112222122112211212112221121111212111211111111111111111111111111", "positions_angstrom": [[3.497, 2.172, 6.401], [4.709, 10.22, 8.728], [0.591, 2.062, 8.763], [7.552, 2.604, 9.532], [2.102, 1.363, 6.412], [1.678, 7.81, 5.304], [0.638, 2.125, 10.425], [3.552, 3.36, 12.069], [9.574, 1.588, 8.42], [8.531, 0.302, 10.53], [6.938, 4.048, 9.864], [9.391, 5.244, 11.435], [5.636, 3.897, 10.752], [1.025, 2.388, 5.746], [9.637, 4.157, 6.494], [4.038, 8.484, 5.956], [7.383, 0.137, 8.37], [5.687, 0.768, 6.561], [4.954, 7.635, 10.772], [4.379, 4.585, 11.475], [10.3, 5.963, 10.283], [10.448, 8.305, 9.036], [4.63, 1.032, 9.71], [7.997, 4.876, 10.725], [1.365, 6.654, 7.684], [8.922, 6.267, 8.115], [8.272, 7.668, 10.351], [2.352, 7.78, 9.987], [2.509, 8.99, 6.062], [9.092, 9.083, 12.426], [2.26, 10.498, 5.536], [3.194, 1.12, 10.415], [4.19, 7.248, 8.332], [8.236, 1.189, 9.238], [9.948, 6.637, 5.769], [6.011, 10.142, 7.703], [7.526, 5.428, 6.075], [3.807, 6.99, 9.855], [5.747, 3.474, 6.476], [4.428, 0.84, 13.148], [4.978, 2.168, 7.016], [9.136, 6.446, 12.495], [10.002, 3.911, 12.047], [4.911, 2.234, 8.659], [9.001, 5.64, 6.623], [6.792, 7.673, 12.616], [5.216, 6.1, 6.436], [1.629, 1.094, 7.96], [0.102, 2.423, 11.972], [0.963, 3.523, 8.123], [5.23, 7.291, 12.361], [9.452, 7.063, 9.406], [5.898, 1.187, 12.544], [4.911, 5.332, 16.189], [8.282, 7.728, 11.996], [3.568, 5.461, 10.329], [4.926, 5.69, 12.547], [1.344, 2.413, 13.002], [6.573, 4.87, 8.529], [2.074, 9.091, 7.614], [7.159, 0.216, 12.842], [5.726, 1.09, 10.916], [9.621, 1.269, 12.536], [6.303, 2.578, 13.29], [8.608, 0.102, 12.113], [6.244, 4.941, 6.922], [4.938, 7.596, 6.964], [1.471, 7.997, 8.61], [6.199, 8.6, 7.236], [1.042, 6.544, 6.085], [1.518, 5.007, 5.801], [0.704, 3.779, 6.521], [9.052, 9.478, 20.448], [9.094, 4.88, 16.194], [5.717, 6.599, 22.694], [9.217, 4.076, 22.504], [7.561, 1.149, 17.974], [7.466, 5.484, 22.986], [7.462, 9.363, 24.44], [9.497, 7.92, 19.101], [5.716, 4.074, 22.502], [7.58, 5.25, 20.799], [2.216, 6.598, 22.696], [1.479, 2.297, 17.006], [3.966, 5.484, 22.986], [0.465, 0.236, 22.972], [7.469, 6.924, 24.506], [7.454, 10.591, 20.883], [9.215, 1.355, 22.686], [0.453, 9.956, 16.806], [8.892, 7.656, 15.149], [3.176, 2.906, 18.993], [0.559, 7.067, 16.976], [3.964, 9.364, 24.444], [3.966, 6.923, 24.509], [0.501, 5.227, 20.786], [5.713, 9.327, 22.491], [3.964, 4.11, 24.455], [9.216, 6.601, 22.684], [3.964, 1.668, 24.501], [9.216, 9.33, 22.489], [5.717, 8.073, 24.077], [3.741, 6.667, 19.254], [4.05, 8.159, 20.569], [2.216, 9.324, 22.49], [7.601, 6.648, 19.346], [9.03, 3.833, 20.307], [4.029, 10.594, 20.849], [0.407, 2.698, 19.837], [0.465, 5.484, 22.985], [9.216, 8.072, 24.071], [0.467, 4.11, 24.457], [0.465, 1.667, 24.503], [7.858, 7.117, 17.362], [2.216, 8.073, 24.077], [2.215, 1.351, 22.685], [1.384, 4.596, 16.06], [9.32, 8.665, 16.881], [9.216, 2.817, 24.084], [5.716, 2.817, 24.082], [7.744, 9.818, 16.684], [0.453, 1.116, 18.478], [7.464, 4.11, 24.459], [9.211, 0.047, 18.744], [2.214, 4.074, 22.501], [7.485, 8.124, 20.634], [4.179, 8.155, 13.178], [3.964, 0.235, 22.97], [0.461, 6.923, 24.506], [5.715, 1.351, 22.688], [-0.269, 3.288, 16.01], [2.119, 3.947, 20.403], [7.465, 1.668, 24.505], [2.418, 9.44, 20.42], [0.489, 10.323, 20.743], [5.725, 7.456, 18.896], [1.797, 7.607, 19.684], [0.464, 9.363, 24.443], [0.386, 6.392, 18.921], [7.466, 0.238, 22.971], [7.886, 2.55, 19.408], [3.64, 5.297, 20.726], [5.732, 9.347, 20.369], [2.216, 2.817, 24.08], [9.481, 2.053, 17.315], [3.552, 6.03, 15.406], [2.813, 3.707, 17.33], [2.12, 8.354, 12.937], [2.455, 9.436, 16.823], [7.801, 6.161, 15.554], [4.362, 5.351, 17.756], [7.5, 5.014, 14.068], [5.845, 6.778, 15.781], [1.746, 6.448, 15.444], [5.717, 8.799, 16.936], [1.239, 6.425, 13.72], [8.957, 2.734, 14.612], [1.906, 10.399, 12.468], [9.211, 5.225, 18.87], [3.404, 8.018, 17.58], [4.116, 3.698, 16.004], [1.979, 5.104, 18.591], [3.965, 10.224, 16.244], [6.046, 10.302, 18.602], [6.888, 1.996, 16.282], [7.164, 3.215, 14.856], [6.408, 4.541, 16.207], [2.168, 10.392, 18.596], [2.867, 1.474, 12.256], [2.02, 8.445, 15.159]]}, "notes_on_the_results": {"known_limit": "Where our DFT code holds a lanthanide's 4f shell in the core, it uses pslibrary's PAW files with an added f projector. That projector was set by agreement with VASP, so a repeat in VASP isn't wholly independent. "}, "run_times": ["melt and quench of 2 cells with the learned potential PET-MAD, 64 runs (170 atoms): 2,599 to 6,915 s each on 4 vCPUs (AMD EPYC, Intel Xeon).", "r²SCAN relaxation in our DFT code, 128 runs (170 atoms): 125 to 1,267 s each on 16 vCPUs (AMD EPYC, Intel Xeon).", "HSE06 single point in our DFT code, 4 runs (170 atoms): 543 to 1,200 s each on 16 vCPUs (AMD EPYC, Intel Xeon)."]}